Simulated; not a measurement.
{"formula": "La3Cu4Al4", "space_group": "I-43m", "property": "orbital make-up of the electronic states", "method": {"name": "r²SCAN, with Löwdin's projections of the states", "program": "our DFT code", "known_error": "In our tests on 61 crystals, our DFT code and VASP agreed within 0.05 eV on a centre and 1 point on a share nine times in ten, but another choice of orbitals often changes a share by 10 to 60% of itself, and typically moves a centre by 0.1 eV, or by 0.3 for an early metal's d and 0.7 for a metal's p."}, "notes": ["Our DFT code projects the states on free atoms' orbitals, made orthogonal by Löwdin's method, and our own script averages over energy, so counts and shares are approximate.", "A shell's centre is the mean energy of the middle 80% of its filled states, over all its element's atoms, and its marks are the means around their 10% and 90% points. Its count includes its share of the bonds, so a formally empty shell has one too.", "Energies are from the Fermi level, and states are counted down to −12 eV, or −17 for La 5d and Al 3p. A shell may have gaps between its marks, so its centre is a mean and needn't be a level. Weight in a distant band can pull a mark far out, and the centre too.", "Densities of states are of both spins, and are converged to about 5%, except beside narrow peaks and in dips. Those at the Fermi level are averaged over about 0.1 eV, so beside a steep edge they take in its tail.", "The rest of the states lies in shells that aren't named, such as most elements' outer s, or in no orbital, as between the atoms. Most metals' empty p shells aren't projected on, so their neighbours' counts and shares take in part of that weight.", "The d shell of La is wide enough to take in part of the neighbours' states, so its weight in the filled states and at the Fermi level can be too high.", "The f shell of La is empty in the free atom, so its count is mixed in from other states, and its weight in the filled states and at the Fermi level depends much on the projection."], "structure": {"cell": {"a": 7.695}, "sites": [["La", "6b", 0, 0.5, 0.5], ["Cu", "8c", 0.185, 0.185, 0.185], ["Al", "8c", 0.366, 0.366, 0.366]], "relaxed_in": "r²SCAN", "starting_structure": "a calculated one from the Alexandria database"}, "values": {"filled_shells": {"La 5d": {"electrons_per_atom": 2.3, "centre_eV": -1.81, "lower_mark_eV": -5.1, "upper_mark_eV": -0.2}, "La 4f": {"electrons_per_atom": 0.1, "centre_eV": -1.55, "lower_mark_eV": -3.9, "upper_mark_eV": -0.2}, "Cu 3d": {"electrons_per_atom": 9.7, "centre_eV": -3.3, "lower_mark_eV": -3.8, "upper_mark_eV": -2.8}, "Al 3p": {"electrons_per_atom": 2.4, "centre_eV": -2.48, "lower_mark_eV": -6.1, "upper_mark_eV": -0.4}}, "states_at_the_fermi_level_per_eV_per_atom": 0.58, "mean_states_per_eV_per_atom_in_ranges_from_the_fermi_level": {"−1.5 to 0 eV": 0.61, "−0.3 to 0 eV": 0.6, "0 to 0.3 eV": 0.44, "0 to 1.5 eV": 0.44}, "shares_at_the_fermi_level_percent": {"La 5d": 51, "Al 3p": 28, "Cu 3d": 8, "La 4f": 3, "the rest": 10}, "states_at_the_fermi_level_per_eV_per_atom_of_its_element": {"La 5d": 1.08, "La 4f": 0.072, "Cu 3d": 0.12, "Al 3p": 0.44}}, "ground_state": {"method": "r²SCAN", "program": "our DFT code", "energy_above_hull_meV_per_atom": 56, "magnetic_order": "none"}, "notes_on_the_results": {"notes": ["Within 1.5 eV of the Fermi level the density of states, per eV and atom and averaged over about 0.1 eV, is highest (1.15) at −0.45 eV. It stays above half of that from −0.68 to −0.23 eV. Within 1.5 eV of the Fermi level it is lowest (0.20) at +0.65 eV."]}, "run_times": {"this_property": ["Our DFT code, r²SCAN single point with density of states (11 atoms, 7×7×7 k-mesh, 12×12×12 k-mesh for the density of states): 24 s on 16 vCPUs (Intel Xeon)."]}}